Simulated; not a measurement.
{"formula": "CuSb", "space_group": "Cmcm", "property": "Mössbauer parameters", "of": {"nucleus": "121Sb"}, "method": {"name": "r²SCAN", "program": "dft", "known_error": "In our tests its isomer shifts missed 16 measured ones by 0.5 mm/s on average, and its quadrupole couplings missed 83 measured ones of various elements, three of them Sb's, by 10% in the median."}, "notes": ["The parameters are for atoms at rest. Velocities are for the γ ray of 37.13 keV. The coupling is eQVzz, for the ground level's tabulated quadrupole moment Q of −543 mb (Stone, IAEA, INDC(NDS)-0833, 2021).", "The isomer shift is against InSb, from the density at the nucleus by a straight line that is fitted to the measured shifts of 16 sites. In our tests that line put InSb itself at +0.47 mm/s, and not at zero. How well it ranks similar crystals hasn't been tested.", "Spin–orbit coupling is left out, which can move the gradients at and beside Sb. In our tests it moved some heavy elements' by next to nothing, and Bi's in Bi₂Se₃ by over half."], "values": {"sites": {"Sb": {"isomer_shift_mm_per_s": -1.53, "quadrupole_coupling_mm_per_s": 10.85, "Vzz_1e21_V_per_m2": -24.7, "asymmetry": 0.01, "Vzz_axis": "along b (towards a neighbouring Cu)"}}}, "structure": {"cell": {"a": 4.747, "b": 7.894, "c": 4.481}, "sites": [["Cu", "4c", 0, 0.0756, 0.25], ["Sb", "4c", 0, 0.7408, 0.25]], "relaxed_in": "r²SCAN", "starting_structure": "a calculated one from the Alexandria database"}, "ground_state": {"method": "r²SCAN", "program": "dft", "energy_above_hull_meV_per_atom": 72, "magnetic_order": "none"}, "notes_on_the_results": {"notes": ["By Löwdin's projections, Sb's valence shell holds 1.79 s and 3.54 p electrons, of which the p orbital along the axis of Vzz holds 1.39 electrons, and the two across it 1.07 each on average. These counts move charge from anions to cations, so they compare only between sites with like neighbours, and to about 0.03 electron. In our tests such counts followed large changes of a gradient, but not always those of about 10%. In a few test crystals an s electron was worth about −19 mm/s of shift, and a p electron +1.", "The remaining notes are on the crystal's structure and ground state.", "Another structure of this formula, one from Alexandria in space group P6_3/mmc, lies 33 meV per atom below the crystal."]}, "run_times": {"this_property": ["r²SCAN single point with electric field gradients, 2 runs (4 atoms): 13 s (5,096 k-points) and 31 s (12,096 k-points) on 16 vCPUs.", "r²SCAN single point (4 atoms, 2,640 k-points): 39 s on 4 vCPUs (Intel Xeon).", "Together these used 14 vCPU-minutes."]}}